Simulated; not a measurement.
{"formula": "ZnMoO2", "space_group": "R-3m", "property": "phonon spectrum", "method": {"name": "harmonic phonons by finite displacements in r²SCAN+U", "program": "Our DFT code for the forces and phonopy 4.13 for the interpolation, with our own scripts for the force constants and sums", "known_error": "In our tests of r²SCAN, 11 of 136 crystals with a measured structure had an imaginary mode, and in 7 crystals whose lowest mode was at 20i to 73i cm⁻¹, VASP's lay within 9 cm⁻¹ of it."}, "notes": ["The force constants are from frozen waves at 10 distinct wavevectors, on a superlattice that is at least 11 Å across.", "In its magnetic state the force constants repeat in a cell 2 times the primitive one, in which modes are counted.", "The electrons are smeared by 0.15 eV, which weakens any anomaly that comes from the Fermi surface.", "The modes are counted in a larger cell than the crystal's primitive one, and each wave holds several of the crystal's own. So Γ, the zone's boundary and a wave that doubles the cell are here the larger cell's, and no frequency counts as the crystal's value at one of those.", "The k-points can move a metal's low modes far: in our tests a denser mesh raised one by half in one metal, and made a large imaginary one real in another.", "A negative frequency is an imaginary one.", "Wavevectors q are in the reciprocal axes of the conventional cell.", "The remaining notes are on the crystal's structure and ground state.", "A non-collinear magnetic order, of which none was calculated, may be lower.", "r²SCAN+U can choose the wrong magnetic order, or give one to a crystal that really has none."], "caution": "Some of these results are doubtful; see the notes after them.", "structure": {"cell": {"a": 3.168, "c": 18.566}, "sites": [["Zn", "3a", 0, 0, 0], ["Mo", "3b", 0, 0, 0.5], ["O", "6c", 0, 0, 0.1075]], "relaxed_in": "r²SCAN+U (U = 2.7 eV on Mo)", "starting_structure": "a calculated one from the Alexandria database"}, "values": {"has_imaginary_modes": true, "most_imaginary_frequency_cm-1": -153, "most_imaginary_at": "q = (0, 1/2, 1), in the larger cell", "highest_frequency_cm-1": 562, "dispersion_in_the_larger_cell_cm-1": {"(ζ, 0, 0)": {"ζ = 0": [-143, 0, 0, 0, 52, 71, 72, 129, 168, 183, 267, 304, 370, 388, 416, 423, 443, 443, 447, 448, 508, 509, 515, 530], "ζ = 3/8*": [-145, -132, -41, 44, 119, 129, 148, 157, 174, 216, 239, 266, 368, 387, 396, 408, 416, 429, 432, 447, 478, 489, 504, 518], "ζ = 3/4*": [-124, -96, -79, 48, 99, 107, 118, 148, 179, 213, 225, 255, 372, 391, 397, 409, 420, 427, 447, 463, 485, 489, 512, 541], "ζ = 9/8*": [-130, -39, 14, 50, 68, 75, 118, 147, 163, 194, 228, 279, 381, 397, 420, 424, 429, 434, 451, 459, 469, 478, 523, 553], "ζ = 3/2": [-153, -153, 49, 49, 120, 120, 148, 148, 183, 183, 290, 290, 375, 375, 390, 390, 421, 421, 435, 435, 493, 493, 505, 505]}, "(ζ, ζ, 0)": {"ζ = 0": [-143, 0, 0, 0, 52, 71, 72, 129, 168, 183, 267, 304, 370, 388, 416, 423, 443, 443, 447, 448, 508, 509, 515, 530], "ζ = 1/6*": [-96, -95, -27, -23, 76, 103, 115, 120, 172, 205, 235, 242, 379, 400, 404, 412, 420, 432, 448, 466, 488, 500, 525, 545], "ζ = 1/4*": [-124, -96, -79, 48, 99, 107, 118, 148, 179, 213, 225, 255, 372, 391, 397, 409, 420, 427, 447, 463, 485, 489, 512, 541], "ζ = 1/3*": [-131, -120, -89, -27, 99, 122, 143, 152, 157, 227, 233, 257, 350, 380, 386, 402, 420, 433, 441, 452, 478, 495, 508, 540], "ζ = 11/24*": [-155, -147, 14, 42, 118, 123, 140, 155, 181, 184, 281, 287, 365, 374, 388, 399, 415, 424, 433, 440, 486, 501, 502, 513], "ζ = 1/2": [-153, -153, 49, 49, 120, 120, 148, 148, 183, 183, 290, 290, 375, 375, 390, 390, 421, 421, 435, 435, 493, 493, 505, 505]}, "(0, 0, ζ)": {"ζ = 0": [-143, 0, 0, 0, 52, 71, 72, 129, 168, 183, 267, 304, 370, 388, 416, 423, 443, 443, 447, 448, 508, 509, 515, 530], "ζ = 3/8*": [-142, 15, 15, 44, 52, 70, 71, 133, 168, 183, 261, 301, 375, 391, 416, 423, 442, 443, 447, 448, 497, 500, 519, 539], "ζ = 3/4*": [-139, 29, 29, 51, 67, 68, 87, 142, 170, 184, 244, 293, 387, 399, 417, 424, 441, 444, 446, 448, 481, 484, 519, 551], "ζ = 9/8*": [-135, 41, 42, 51, 62, 62, 122, 152, 171, 186, 221, 285, 398, 412, 416, 426, 440, 445, 446, 448, 469, 469, 516, 559], "ζ = 3/2": [-134, 47, 49, 51, 57, 58, 140, 156, 172, 187, 207, 282, 402, 415, 419, 427, 439, 445, 446, 447, 460, 465, 514, 562]}}, "density_of_states": {"bin_width_cm-1": 40, "percent_of_modes": [2, 5, 6, 8, 6, 5, 5, 1, 1, 9, 16, 9, 9, 5, 0], "percent_imaginary": 11.6}, "mean_frequency_cm-1": null, "zero_point_energy_meV_per_atom": null, "vibrational_entropy_J_per_K_mol_atoms": null, "isochoric_heat_capacity_J_per_K_mol_atoms": null}, "ground_state": {"method": "r²SCAN+U", "program": "our DFT code", "energy_above_hull_meV_per_atom": 293, "magnetic_order": "antiferromagnetic"}, "notes_on_the_results": {"notes": ["The imaginary modes weren't calculated again with more k-points, although too few can make one where the bands are steep.", "There are imaginary modes at 10 of the 10 wavevectors that were calculated. The lowest calculated mode is 153i cm⁻¹ at q = (0, 1/2, 1). It has 94% of its kinetic energy on Zn, and moves the atoms mostly perpendicular to c. Zn moves furthest. So the crystal, as calculated, would distort at 0 K, unless zero-point motion prevents it. Heat can make such a structure stable, which harmonic phonons can't show.", "At Γ the optical modes are at 143i, 52, 71, 72, 129, 168, 183, 267, 304, 370, 388, 416, 423, 443, 443, 447, 448, 508, 509, 515 and 530 cm⁻¹.", "On the zone's boundary, where a wave doubles the cell, the lowest mode at each point is 153i cm⁻¹ at q = (0, 1/2, 1), 150i cm⁻¹ at q = (1/4, 1/4, 3/2), 144i cm⁻¹ at q = (1/2, 0, 1/2), 141i cm⁻¹ at q = (1/4, 1/4, 0), 134i cm⁻¹ at q = (0, 0, 3/2), 87i cm⁻¹ at q = (1/4, 0, 1) and 84i cm⁻¹ at q = (0, 1/4, 1/2).", "The sums over the modes don't count as values, since they need every mode to be real. With every imaginary mode, which is 11.6% of all, taken as a real one of the same size, the sums over the zone give a mean frequency of 292 cm⁻¹, a zero-point energy of 54.3 meV per atom, and at 298 K an entropy of 25.0 and a heat capacity of 20.5 J/(K·mol of atoms). The lowest gap in the spectrum runs from 304 to 337 cm⁻¹.", "It's calculated as a metal, without LO–TO splitting, so if the real crystal has a gap, the top of each band of modes may be too low.", "The forces are those of its calculated antiferromagnetic order at 0 K.", "r²SCAN can invent an imaginary mode in a magnetic metal: in our test it gave a stable ferromagnet (hcp Co) a large one, in two programs. But 12% of the modes in its spectrum are imaginary, against 1% in that test.", "The dispersion's lines are in the reciprocal axes of the conventional cell, and run from Γ up to the wave that doubles the cell in which modes are counted, so each point also has the modes that are folded onto it. A point with * is interpolated, which is least sure for the lowest branches, and can make a real mode imaginary. A mode with * that lies below the lowest calculated one may be the interpolation's own error. The moments make some equivalent directions unlike. Each line is only one of those, and its indices don't say which.", "The remaining notes are on the crystal's structure and ground state.", "The lowest calculated mixture of competing phases rests on the fitted energy of Mo, with which that metal's compounds are usually off by 0.1 eV for each of its atoms, and seldom by over 0.3. Alloys and other metal-rich compounds of Mo are left out in r²SCAN+U, and one of them might lower the mixture.", "In its magnetic order, a distortion strains the crystal by up to 1.5% and shifts atoms by up to 0.06 Å, which is averaged out in the structure that is given.", "A U works against bonds between atoms of Mo or W, and favours moments in their place. In this crystal, atoms of Mo or W have moments, and their polyhedra share edges or faces. Not all such neighbours really bond. But if these do, their moments, their couplings and the gap may be false, and a form with shorter bonds may be more stable. An oxide may also seem much more stable than it is: of 36 with such moments, the U lowered the energy above the hull in 28, and by over 100 meV per atom in 11.", "The crystal comes out as a metal with its U, which suits insulators: a U favours moments, and an order of charges or orbitals that would open a gap can be missed."]}, "run_times": {"this_property": ["Our DFT code, r²SCAN+U single point, 83 runs (spin-polarised): from 39 s (16 atoms, 480 k-points) to 8.7 min (32 atoms, 240 k-points) on 16 vCPUs (AMD EPYC), summing to 5.9 h.", "phonopy, phonon spectrum and thermal properties from given force constants (8 atoms): 2 s on 4 vCPUs (Intel Xeon).", "phonopy, phonon density of states from given force constants (8 atoms): 2 s on 4 vCPUs (Intel Xeon).", "phonopy, phonon dispersion from given force constants (8 atoms): 1 s on 4 vCPUs (Intel Xeon).", "Together these used 94 vCPU-hours."]}}